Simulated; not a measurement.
{"formula": "Ti5AuZn6", "space_group": "Immm", "property": "plasma frequency and Fermi velocity", "method": {"name": "r²SCAN", "program": "The DFT code and BoltzTraP2 26.3.1", "known_error": "In our tests on 28 metals, its plasma frequencies missed the measured ones by 13% in the median and were mostly too high, most of all in the magnets Fe and FeSn, at 1.7 and 2.6 times the measured."}, "notes": ["BoltzTraP2 interpolated the bands from 1319 irreducible k-points. The sums over the Fermi surface are at 300 K, without spin–orbit coupling. The plasma frequency is Drude's, unscreened. All electrons are taken to have one mean free path λ, which isn't calculated. Correlations that make electrons heavier are left out.", "These are the figures of the magnetic order that is given, and can change much with that order.", "The remaining notes are on the crystal's structure and ground state.", "A non-collinear magnetic order, of which none was calculated, may be lower.", "r²SCAN can give a metal moments that are too large, or that the real one lacks, and can choose the wrong order."], "caution": "The crystal's structure or ground state is in some doubt; see the notes after the results.", "values": {"plasma_frequency_eV": 2.57, "rms_fermi_velocity_1e5_m_per_s": 3.27, "resistivity_times_mean_free_path_1e-16_ohm_m2": 25.5, "lowest_plasma_frequency_eV": 1.57, "highest_plasma_frequency_eV": 3.6, "resistivity_times_mean_free_path_along_best_axis_1e-16_ohm_m2": 13.1, "resistivity_times_mean_free_path_along_worst_axis_1e-16_ohm_m2": 67.8, "spin_polarisation_of_current_percent": -5}, "structure": {"cell": {"a": 3.976, "b": 7.685, "c": 12.076}, "sites": [["Ti", "2a", 0, 0, 0], ["Ti", "4i", 0, 0, 0.3223], ["Ti", "4j", 0.5, 0, 0.1612], ["Au", "2d", 0.5, 0, 0.5], ["Zn", "4h", 0, 0.2425, 0.5], ["Zn", "8l", 0, 0.2538, 0.1665]], "relaxed_in": "r²SCAN", "starting_structure": "a calculated one from the Alexandria database"}, "ground_state": {"method": "r²SCAN", "program": "dft", "energy_above_hull_meV_per_atom": 83, "magnetic_order": "ferrimagnetic", "kind_of_order_is_decided_in_this_method": false}, "notes_on_the_results": {"notes": ["The plasma frequency is 3.60 eV along a, 2.09 along b and 1.57 along c, with a root mean square of 2.57.", "The resistivity times λ is 13.1 × 10⁻¹⁶ Ω m² along a, 37.8 along b and 67.8 along c, with a harmonic mean of 25.5.", "The mean plasma frequency is 1.77 eV for the majority spin and 1.86 eV for the minority spin, which add in squares. In these sums the two spins have 0.19 and 0.18 states per eV and atom, with root-mean-square velocities of 3.14 and 3.40 × 10⁵ m/s. With one relaxation time, the current's spin polarisation is 5%, in favour of the minority spin.", "The remaining notes are on the crystal's structure and ground state.", "The magnetic order is undecided, since the lowest states are too close to rank with confidence.", "In its magnetic order, a distortion shifts atoms by up to 0.02 Å, which is averaged out in the structure that is given."]}, "run_times": {"this_property": ["r²SCAN single point with band energies, 8 runs (12 atoms, 540 k-points, spin-polarised): from 34 s (bands at 76 k-points) to 92 s (bands at 659 k-points) on 16 vCPUs (AMD EPYC), summing to 9.6 min.", "BoltzTraP2, band interpolation and Boltzmann transport, 4 runs (12 atoms, 16 bands): from 6 s (76 irreducible k-points) to 12 s (1,319 irreducible k-points) on 4 vCPUs (AMD EPYC), summing to 34 s.", "Together these used 2.6 vCPU-hours."]}}